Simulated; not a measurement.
{"formula": "Ni2NbGa", "space_group": "Fm-3m", "property": "relaxed structure and ground state", "method": {"name": "r²SCAN+rVV10", "program": "dft", "in_general": "The crystal is relaxed with density functional theory in a plane-wave PAW code, using r²SCAN+rVV10, with spin. That is r²SCAN, a meta-GGA functional, with the nonlocal rVV10 term for dispersion forces. DFT starts from a learned potential's guess (PET-MAD or PET-OMat) where that lies near the starting structure, and from the starting structure too where the guess goes far. A few collinear magnetic orders are tried wherever a moment survives, and the relaxation keeps the starting symmetry unless such an order lowers it. All this is at 0 K, for perfectly ordered crystals, without zero-point energy, spin–orbit coupling or a Hubbard U."}, "values": {"volume_Å3_per_atom": 12.94, "density_g_per_cm3": 8.98, "formation_energy_eV_per_atom": -0.369, "cohesive_energy_eV_per_atom": 5.27, "band_gap_eV": 0.0, "magnetic_order": "none"}, "structure": {"cell": {"a": 5.916}, "sites": [["Ni", "8c", 0.25, 0.25, 0.25], ["Nb", "4a", 0, 0, 0], ["Ga", "4b", 0.5, 0.5, 0.5]], "relaxed_in": "r²SCAN+rVV10", "starting_structure": "a calculated one from the Materials Project", "before_relaxation": {"space_group": "Fm-3m", "cell": {"a": 5.947}, "sites": [["Ni", "8c", 0.25, 0.25, 0.25], ["Nb", "4a", 0, 0, 0], ["Ga", "4b", 0.5, 0.5, 0.5]]}}, "notes_on_the_results": {"notes": ["Relaxed Ni₂NbGa: space group Fm-3m, 4 atoms in the primitive cell, 12.94 Å³ per atom, 8.98 g/cm³", "Neighbours: Ni has 4 Ga at 2.56 Å, 4 Nb at 2.56 Å and 6 Ni at 2.96 Å. Nb has 8 Ni at 2.56 Å and 6 Ga at 2.96 Å. Ga has 8 Ni at 2.56 Å and 6 Nb at 2.96 Å.", "Formation energy: −0.369 eV per atom, from ferromagnetic fcc Ni (space group Fm-3m), bcc Nb (space group Im-3m) and α-Ga (space group Cmce).", "Magnetism: no moments. No lower state came from starting with parallel or opposed spins.", "Band gap (r²SCAN+rVV10): none, so it is a metal. The density of states at the Fermi level, averaged over about 0.1 eV, is 0.52 per eV per atom."]}, "run_times": {"this_calculation": ["r²SCAN+rVV10 single point, 11 runs: from 3 s (4 atoms, 9×9×9 k-mesh, light settings) to 13 s (8 atoms, 432 k-points, spin-polarised, light settings) on 4 vCPUs, summing to 73 s.", "r²SCAN+rVV10 relaxation (4 atoms, 9×9×9 k-mesh, 5 steps): 4 s on 4 vCPUs (Intel Xeon 6975P-C).", "r²SCAN+rVV10 relaxation (4 atoms, 16×16×16 k-mesh, 4 steps): 9 s on 16 vCPUs (AMD EPYC).", "r²SCAN+rVV10 single point with band energies (4 atoms, 1,024 k-points, bands at 145 k-points): 7 s on 4 vCPUs (Intel Xeon 6975P-C).", "Together these used 8.0 vCPU-minutes."]}}